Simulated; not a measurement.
{"material": "amorphous SiO₂/largely crystalline HfO₂ with an oxide layer of 50% Nb and 50% Sn", "family": "dipole layers between amorphous silica and largely crystalline hafnia", "design": {"dopant": "Sn", "codopant": "Nb", "share": 50}, "added_cations_1e14_per_cm2": {"Nb": 3.63, "Sn": 3.63}, "method": "Learned potentials made this structure. NEP89 quenched the two films, and PET-MAD relaxed them, and then, with every mass set to 25 u, melted the middle of the stack at 5000 K, held it at 3200 K for 4.5 ps, cooled it to 1400 K in 9 ps and then to 100 K, and relaxed it. r²SCAN at 500 eV (PAW, Γ point, dipole correction) then relaxed it for up to 12 steps, towards 0.12 eV/Å. Atoms tagged 0 stayed where the potentials put them, and those tagged 2 moved as one body. The undoped stacks' and crystalline oxides' values were calculated beforehand in the DFT code, with the same PAW files. A threshold shift is the vacuum step of a blank, which is the same stack with a layer of HfO₂, less this stack's.", "check_against_measurements": "This method missed its check: for six elements, differences between mean shifts were 0.32 V off, where 0.25 was allowed and predicting no change gives 0.44. That supports a large change's direction, and not its size. The other quantities are unchecked. No measured shift was compared for Nb. No measured shift was compared for Sn.", "limits": "There is no silicon channel, gate metal or fixed charge, and the layer was put at the interface by hand. The potentials have no explicit long-range electrostatics. PET-MAD's energies favour large dipoles more than r²SCAN's do, so it probably exaggerates differences between layers. The slab's free faces can set its gap. The melt's height is fixed by an assumed volume for each oxide, which the added thickness mostly repeats.", "note": "This is one small glass. Its step scatters from glass to glass by 0.6 to 1.2 V, depending on the layer, so only the mean of many is a prediction. A state's shares are as the DFT code divides it among the atoms, and another division would give other shares.", "zero_of_the_shifts": "The blank only adds HfO₂ to HfO₂, which should shift nothing, yet its vacuum step lies 0.26 ± 0.05 V from that of the stack with no layer, for an unknown cause. So the zero of these shifts is unsure by about that much, and those from the blank were mostly more negative than the measured ones. This layer's mean shift is negative from the blank and positive from the stack with no layer, so the calculation doesn't show which way it moves a threshold.", "threshold_shift_of_all_cells_V": {"mean": -0.095, "standard_error": 0.073, "cells": 119, "mean_from_the_stack_with_no_layer": 0.182}, "r2SCAN": {"vacuum_step_hafnia_less_silica_eV": -0.559, "slab_gap_eV": 1.904, "highest_filled_state_shares": {"Si": 0.0, "O": 0.95, "Hf": 0.05, "Sn": 0.0, "Nb": 0.0}, "lowest_empty_state_shares": {"Si": 0.02, "O": 0.55, "Hf": 0.0, "Sn": 0.41, "Nb": 0.02}, "threshold_shift_V": -0.921, "largest_force_left_eV_per_angstrom": 0.73, "dopants": {"Nb": {"effective_coordination_number": 4.32, "oxygen_bond_angstrom": 1.894, "share_of_its_oxygens_on_Si": 0.38, "share_of_its_oxygens_on_Hf": 0.31}, "Sn": {"effective_coordination_number": 5.19, "oxygen_bond_angstrom": 2.032, "share_of_its_oxygens_on_Si": 0.38, "share_of_its_oxygens_on_Hf": 0.31}}, "Si_O_Si_bridges": 42, "oxygens_on_one_Si": 12, "O_O_bonds": 0}, "structure_from_the_learned_potentials": {"cell_angstrom": [10.5, 10.5, 30.0], "elements": "Si O Si O O O O O O Si O O Si O O O Si O O O Si O O O Si O O O O O Si O Si Si Si Si Si Si O O O O O Si Si O O O Si O O Si O Si Si O O Si O Si O O O O Si O O O O O Si O O Hf O O O O O O O O Hf Hf O Hf O O Hf O O O O O O O O O Hf Hf Hf Hf Hf Hf Hf O Hf O O O O O Hf Hf Hf Hf O O O Hf O O O Hf O O O Hf O O O O O Hf Hf O O O O Hf O Hf O O O Sn Sn Sn O Nb O O O O O O O Nb O Nb O O O O Sn Nb O O O O", "tags": "00101001100001000111111100000101000011100011011011010110011001000110111021122122111211212121211222121211122111121121221122221122221212211212122111111111111111111111111111", "positions_angstrom": [[4.132, 8.754, 6.111], [2.688, 8.373, 5.409], [10.096, 9.241, 12.615], [7.721, 10.191, 6.472], [8.705, 8.374, 12.595], [3.812, 10.216, 6.719], [1.936, 1.716, 6.229], [3.421, 3.537, 9.9], [3.386, 9.37, 12.553], [5.612, 3.394, 6.823], [0.353, 2.418, 8.319], [10.269, 0.332, 6.825], [8.254, 7.881, 8.646], [9.466, 2.855, 10.484], [8.756, 3.938, 8.081], [3.432, 5.638, 8.529], [9.342, 2.672, 8.913], [1.79, 1.578, 10.899], [2.84, 6.91, 19.025], [4.687, 1.596, 10.348], [3.53, 7.928, 11.814], [5.882, 3.879, 11.054], [6.577, 3.1, 13.508], [1.295, 6.311, 10.014], [0.407, 1.832, 6.781], [3.043, 1.366, 8.499], [9.001, 9.326, 8.629], [4.945, 4.82, 6.4], [0.233, 7.231, 5.73], [0.53, 8.532, 11.458], [9.237, 6.753, 6.169], [3.378, 7.867, 10.169], [8.638, 3.799, 6.454], [2.546, 6.866, 9.154], [3.883, 5.871, 6.974], [1.753, 7.31, 6.256], [0.918, 6.953, 11.445], [5.431, 3.753, 12.621], [3.428, 0.91, 14.331], [9.83, 2.774, 5.954], [2.514, 5.866, 6.079], [5.71, 3.415, 8.427], [9.171, 2.862, 13.139], [1.225, 8.478, 15.286], [7.04, 8.724, 6.253], [7.346, 6.187, 12.349], [0.313, 9.101, 14.067], [8.46, 1.379, 8.435], [5.029, 3.161, 9.886], [7.546, 0.896, 14.299], [4.424, 7.41, 6.999], [8.536, 7.041, 11.696], [5.634, 8.903, 5.449], [5.962, 6.538, 13.137], [7.918, 2.448, 14.129], [9.16, 6.843, 7.792], [8.917, 5.226, 5.741], [3.055, 1.928, 10.007], [8.121, 7.351, 10.152], [3.354, 1.25, 6.93], [6.888, 8.104, 7.775], [9.984, 6.228, 11.804], [7.098, 3.296, 6.158], [4.581, 2.198, 6.419], [8.854, 0.055, 7.585], [2.109, 5.077, 17.436], [5.107, 5.185, 13.269], [1.863, 7.658, 7.876], [5.263, 9.603, 14.521], [5.035, 7.483, 12.209], [3.714, 9.845, 14.104], [8.114, 7.74, 5.506], [9.151, 1.537, 24.537], [6.788, 1.436, 18.92], [8.001, 4.976, 20.917], [6.342, 1.535, 24.587], [9.152, 5.039, 24.534], [8.009, 8.572, 20.961], [1.412, 3.286, 22.775], [3.907, 8.536, 24.538], [5.317, 8.46, 20.651], [8.513, 9.602, 15.942], [1.544, 8.516, 19.284], [10.446, 10.284, 24.163], [2.831, 10.295, 18.958], [4.331, 3.242, 20.44], [3.902, 1.542, 24.533], [5.338, 5.063, 20.536], [7.779, 1.536, 23.064], [8.029, 1.529, 20.692], [3.943, 6.785, 22.578], [0.204, 4.412, 16.044], [9.158, 8.538, 24.537], [0.352, 10.257, 18.984], [8.039, 6.814, 19.021], [3.899, 5.039, 24.538], [6.341, 5.035, 24.588], [3.937, 3.293, 22.578], [6.826, 5.088, 19.055], [5.196, 6.786, 24.164], [6.76, 8.467, 19.148], [2.53, 5.037, 23.062], [9.441, 3.354, 20.424], [9.435, 6.79, 20.459], [4.207, 6.78, 20.44], [6.662, 3.286, 22.774], [10.449, 6.786, 24.159], [8.358, 9.759, 18.778], [6.306, 8.512, 16.953], [5.726, 10.247, 19.018], [0.057, 5.023, 20.788], [9.188, 3.285, 22.58], [1.587, 5.106, 19.342], [1.588, 1.561, 19.223], [7.779, 5.036, 23.063], [4.209, 10.292, 20.445], [9.191, 10.285, 22.58], [1.092, 5.037, 24.585], [0.373, 6.785, 18.998], [9.41, 10.264, 20.481], [1.092, 1.535, 24.591], [6.348, 8.538, 24.589], [6.665, 10.285, 22.772], [5.191, 3.286, 24.161], [8.397, 3.2, 15.494], [5.488, 6.785, 18.657], [6.667, 6.788, 22.777], [5.199, 10.284, 24.162], [1.415, 10.287, 22.775], [3.942, 10.283, 22.581], [0.085, 1.581, 20.64], [9.192, 6.788, 22.577], [6.322, 7.041, 14.624], [2.534, 8.537, 23.064], [2.528, 1.537, 23.064], [2.785, 1.462, 20.959], [2.832, 5.081, 20.95], [1.418, 6.788, 22.769], [0.551, 1.498, 17.023], [10.442, 3.285, 24.164], [9.711, 0.185, 12.097], [7.783, 8.536, 23.065], [1.098, 8.535, 24.587], [2.767, 8.571, 20.95], [3.994, 3.007, 12.686], [0.027, 1.921, 11.874], [9.85, 4.783, 14.21], [9.792, 10.382, 17.231], [6.279, 0.916, 16.827], [6.755, 10.202, 15.617], [2.758, 8.981, 15.085], [5.322, 1.514, 20.645], [8.5, 3.94, 18.65], [3.183, 3.458, 15.595], [8.622, 1.526, 17.879], [3.939, 6.244, 15.894], [1.582, 4.432, 13.897], [2.693, 2.646, 14.004], [0.073, 8.545, 20.748], [5.663, 6.754, 16.431], [2.902, 3.186, 19.085], [1.247, 6.858, 15.215], [5.868, 3.216, 18.882], [6.65, 5.33, 16.931], [9.688, 3.084, 17.133], [2.238, 5.232, 15.678], [1.064, 1.876, 13.557], [0.716, 8.949, 16.766], [0.411, 3.368, 18.88], [2.311, 6.921, 12.325]]}, "structure_after_r2SCAN": {"cell_angstrom": [10.5, 10.5, 30.0], "elements": "Si O Si O O O O O O Si O O Si O O O Si O O O Si O O O Si O O O O O Si O Si Si Si Si Si Si O O O O O Si Si O O O Si O O Si O Si Si O O Si O Si O O O O Si O O O O O Si O O Hf O O O O O O O O Hf Hf O Hf O O Hf O O O O O O O O O Hf Hf Hf Hf Hf Hf Hf O Hf O O O O O Hf Hf Hf Hf O O O Hf O O O Hf O O O Hf O O O O O Hf Hf O O O O Hf O Hf O O O Sn Sn Sn O Nb O O O O O O O Nb O Nb O O O O Sn Nb O O O O", "tags": "00101001100001000111111100000101000011100011011011010110011001000110111021122122111211212121211222121211122111121121221122221122221212211212122111111111111111111111111111", "positions_angstrom": [[4.132, 8.754, 6.111], [2.688, 8.373, 5.409], [10.062, 9.22, 12.581], [7.721, 10.191, 6.472], [8.692, 8.35, 12.582], [3.812, 10.216, 6.719], [1.936, 1.716, 6.229], [3.388, 3.545, 9.867], [3.266, 9.372, 12.502], [5.612, 3.394, 6.823], [0.353, 2.418, 8.319], [10.269, 0.332, 6.825], [8.254, 7.881, 8.646], [9.519, 2.931, 10.459], [8.756, 3.938, 8.081], [3.432, 5.638, 8.529], [9.342, 2.672, 8.913], [1.862, 1.555, 10.965], [2.652, 7.061, 18.917], [4.702, 1.652, 10.364], [3.529, 7.938, 11.782], [5.815, 3.998, 11.034], [6.341, 3.136, 13.521], [1.303, 6.292, 10.043], [0.407, 1.832, 6.781], [3.043, 1.366, 8.499], [9.001, 9.326, 8.629], [4.945, 4.82, 6.4], [0.233, 7.231, 5.73], [0.531, 8.449, 11.508], [9.237, 6.753, 6.169], [3.37, 7.878, 10.148], [8.638, 3.799, 6.454], [2.546, 6.866, 9.154], [3.883, 5.871, 6.974], [1.753, 7.31, 6.256], [0.94, 6.873, 11.506], [5.321, 3.91, 12.584], [3.121, 0.973, 14.121], [9.83, 2.774, 5.954], [2.514, 5.866, 6.079], [5.71, 3.415, 8.427], [8.864, 2.871, 12.849], [1.088, 8.674, 15.288], [7.04, 8.724, 6.253], [7.337, 6.191, 12.404], [0.232, 9.299, 14.038], [8.46, 1.379, 8.435], [5.009, 3.215, 9.872], [7.378, 0.851, 14.069], [4.424, 7.41, 6.999], [8.554, 6.989, 11.717], [5.634, 8.903, 5.449], [5.951, 6.662, 13.14], [7.684, 2.391, 13.957], [9.16, 6.843, 7.792], [8.917, 5.226, 5.741], [3.085, 1.932, 9.994], [8.19, 7.306, 10.162], [3.354, 1.25, 6.93], [6.888, 8.104, 7.775], [9.999, 6.148, 11.95], [7.098, 3.296, 6.158], [4.581, 2.198, 6.419], [8.854, 0.055, 7.585], [1.865, 5.231, 17.272], [5.055, 5.328, 13.26], [1.863, 7.658, 7.876], [5.09, 9.769, 14.444], [5.064, 7.588, 12.152], [3.557, 9.907, 14.025], [8.114, 7.74, 5.506], [8.966, 1.706, 24.452], [6.599, 1.579, 18.871], [7.83, 5.13, 20.814], [6.157, 1.703, 24.502], [8.967, 5.208, 24.45], [7.845, 8.755, 20.857], [1.227, 3.455, 22.691], [3.722, 8.704, 24.453], [5.154, 8.605, 20.562], [8.428, 9.773, 15.836], [1.359, 8.692, 19.182], [10.261, 10.453, 24.079], [2.656, 10.476, 18.89], [4.175, 3.423, 20.372], [3.717, 1.711, 24.448], [5.167, 5.257, 20.441], [7.594, 1.705, 22.979], [7.858, 1.701, 20.595], [3.758, 6.954, 22.493], [-0.07, 4.624, 15.868], [8.973, 8.706, 24.453], [0.179, 10.512, 18.882], [7.853, 6.986, 18.945], [3.714, 5.208, 24.454], [6.156, 5.204, 24.504], [3.752, 3.462, 22.493], [6.666, 5.252, 18.995], [5.011, 6.955, 24.079], [6.615, 8.648, 19.097], [2.346, 5.206, 22.977], [9.271, 3.517, 20.372], [9.263, 6.961, 20.377], [4.005, 6.953, 20.372], [6.477, 3.455, 22.69], [10.264, 6.955, 24.075], [8.183, 9.963, 18.686], [6.21, 8.663, 16.859], [5.529, 10.393, 18.907], [-0.098, 5.18, 20.683], [9.003, 3.454, 22.496], [1.413, 5.28, 19.263], [1.474, 1.73, 19.245], [7.594, 5.205, 22.979], [4.047, 10.434, 20.372], [9.006, 10.453, 22.495], [0.907, 5.206, 24.5], [0.186, 6.947, 18.904], [9.241, 10.456, 20.415], [0.907, 1.704, 24.506], [6.163, 8.706, 24.505], [6.48, 10.454, 22.687], [5.006, 3.455, 24.077], [8.417, 3.119, 15.237], [5.314, 6.952, 18.504], [6.482, 6.956, 22.692], [5.014, 10.453, 24.077], [1.23, 10.455, 22.691], [3.757, 10.452, 22.496], [-0.07, 1.767, 20.609], [9.007, 6.956, 22.493], [6.234, 7.234, 14.604], [2.349, 8.706, 22.979], [2.343, 1.706, 22.98], [2.641, 1.649, 20.876], [2.657, 5.255, 20.853], [1.233, 6.957, 22.685], [0.283, 1.713, 16.679], [10.257, 3.454, 24.079], [9.679, 0.128, 11.939], [7.598, 8.705, 22.98], [0.914, 8.704, 24.502], [2.599, 8.729, 20.838], [3.858, 3.194, 12.604], [0.017, 1.808, 11.681], [10.074, 3.918, 14.067], [9.613, 10.61, 17.156], [6.195, 1.038, 16.689], [6.624, 10.242, 15.569], [2.634, 9.125, 15.087], [5.155, 1.672, 20.539], [8.388, 4.195, 18.549], [3.086, 3.607, 15.415], [8.45, 1.74, 17.84], [3.796, 6.384, 15.763], [1.448, 4.598, 13.74], [2.633, 2.754, 13.914], [-0.099, 8.736, 20.62], [5.528, 6.888, 16.42], [2.747, 3.385, 18.998], [1.098, 7.058, 15.147], [5.731, 3.385, 18.803], [6.51, 5.45, 16.817], [9.518, 3.273, 17.126], [2.108, 5.497, 15.57], [0.737, 2.25, 13.49], [0.568, 9.136, 16.748], [0.259, 3.49, 18.78], [2.372, 6.875, 12.326]]}, "run_times": ["melt and quench of 2 cells with the learned potential PET-MAD, 64 runs (170 atoms): 2,131 to 8,545 s each on 4 vCPUs (AMD EPYC, Intel Xeon).", "r²SCAN relaxation, 128 runs (170 atoms): 104 to 881 s each on 16 vCPUs (AMD EPYC, Intel Xeon).", "HSE06 single point, 3 runs (170 atoms): 659 to 1,040 s each on 16 vCPUs (AMD EPYC, Intel Xeon)."]}